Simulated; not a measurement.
{"formula": "Ca2RhAu3Ga4", "space_group": "P-4m2", "property": "relaxed structure and formation energy", "method": {"name": "r²SCAN", "program": "our DFT code", "known_error": "On alloys and other crystals with few anions or none in our tests, it missed measured formation enthalpies by 0.05 eV per atom and volumes by 1.5% on average. Its competing phases and elements may have used any of our builds. Put on one zero, their energies agreed within 0.13 meV per atom in nine of ten, but about one magnetic run in fifty ended in another state."}, "notes": ["A learned potential took the relaxation's first steps, and DFT finished it. No distortion of lower symmetry was looked for, except any that an order of spins or orbitals brings, so the crystal may be unstable against one.", "The values with spin–orbit coupling rest on a further run, with no atom moved. All the others leave it out. In our tests on six compounds, our DFT code and VASP differed by 0.01 eV per atom on average in the coupling's effect on the formation energy.", "The hull is built from a list of measured and predicted phases of these elements, in the same method. Most of those were relaxed by a learned potential and then loosely by DFT, which in a few left the potential's cell as it was.", "In our tests the cohesive energies of 22 transition metals missed by 0.4 eV per atom on average, and a compound carries its elements' errors in proportion.", "The states at the Fermi level are averaged over about 0.1 eV.", "A label such as Au1 counts that element's sites, in the structure's order.", "The formation energy is relative to fcc Ca, fcc Rh, fcc Au and α-Ga.", "Our list of phases has no other structure of this formula, so none was compared."], "values": {"formation_energy_eV_per_atom": -0.653, "energy_above_hull_meV_per_atom": 32, "cohesive_energy_eV_per_atom": 3.78, "band_gap_eV": 0.0, "states_at_fermi_level_per_eV_per_atom": 0.33, "unenhanced_sommerfeld_coefficient_mJ_per_K2_per_mol_of_atoms": 0.79, "density_g_per_cm3": 9.03, "volume_Å3_per_atom": 19.36, "magnetic_order": "none", "formation_energy_with_spin_orbit_eV_per_atom": -0.672, "band_gap_with_spin_orbit_eV": 0.0, "states_at_fermi_level_with_spin_orbit_per_eV_per_atom": 0.34, "dimensions_of_bonding": 3, "is_polar": false, "nearest_neighbours_Å": {"Au–Ga": 2.53, "Rh–Ga": 2.53, "Ca–Au": 3.17}, "neighbours": {"Ca": "6 Au (4 at 3.17 and 2 at 3.48 Å), 8 Ga (4 at 3.23 and 4 at 3.49 Å) and 2 Rh at 3.48 Å", "Rh": "4 Ga at 2.53 Å, 4 Au at 2.94 Å and 4 Ca at 3.48 Å [distorted cuboctahedron]", "Au1": "4 Ga at 2.53 Å, 4 Rh at 2.94 Å and 4 Ca at 3.48 Å [distorted cuboctahedron]", "Au2": "5 Ga (1 at 2.53 and 4 at 2.63 Å) and 4 Ca at 3.17 Å", "Ga1 and Ga2": "4 Au at 2.63 Å, 4 Ga at 2.94 Å and 4 Ca at 3.49 Å [distorted cuboctahedron]", "Ga3": "2 Rh at 2.53 Å, 3 Au at 2.53 Å and 4 Ca at 3.23 Å"}, "lowest_mixture_of_other_formulas": [{"formula": "CaAuGa", "space_group": "Imm2", "share_of_atoms": 0.3, "formation_energy_eV_per_atom": -0.776, "structure_is_by_analogy": true}, {"formula": "Rh3Ga5", "space_group": "P-1", "share_of_atoms": 0.267, "formation_energy_eV_per_atom": -0.633, "structure_is_from": "the Materials Project"}, {"formula": "CaAu2Ga", "space_group": "Pnma", "share_of_atoms": 0.267, "formation_energy_eV_per_atom": -0.683, "structure_is_from": "OQMD"}, {"formula": "CaAu2Ga2", "space_group": "P4/nmm", "share_of_atoms": 0.167, "formation_energy_eV_per_atom": -0.605, "structure_is_by_analogy": true}], "energy_above_that_mixture_meV_per_atom": 32}, "structure": {"cell": {"a": 4.16, "c": 11.185}, "sites": [["Ca", "2g", 0, 0.5, 0.2489], ["Rh", "1a", 0, 0, 0], ["Au", "1b", 0.5, 0.5, 0], ["Au", "2g", 0, 0.5, 0.6444], ["Ga", "1c", 0.5, 0.5, 0.5], ["Ga", "1d", 0, 0, 0.5], ["Ga", "2g", 0, 0.5, 0.8709]], "relaxed_in": "r²SCAN", "before_relaxation": {"source": "a calculated one from the Alexandria database", "space_group": "P-4m2", "cell": {"a": 4.158, "c": 11.557}, "sites": [["Ca", "2g", 0, 0.5, 0.2448], ["Rh", "1a", 0, 0, 0], ["Au", "1b", 0.5, 0.5, 0], ["Au", "2g", 0, 0.5, 0.6488], ["Ga", "1c", 0.5, 0.5, 0.5], ["Ga", "1d", 0, 0, 0.5], ["Ga", "2g", 0, 0.5, 0.8702]]}}, "notes_on_the_results": {"notes": ["The CaAuGa in the mixture lies 7 meV per atom below a measured form, which is in space group Pnma (COD 1510615).", "No lower state came from starting with parallel spins. The first, coarse run had moments, which died in the relaxation."]}, "run_times": {"relaxation_and_ground_state": ["The learned potential PET-MAD, first guess at the structure, which DFT may not use (10 atoms): 10 s on 4 vCPUs (AMD EPYC).", "Our DFT code, r²SCAN single point, 5 runs (10 atoms): from 14 s (196 k-points, light settings) to 30 s (196 k-points, spin-polarised, light settings) on 4 vCPUs, summing to 2.0 min.", "Our DFT code, r²SCAN relaxation, 3 runs (10 atoms): from 15 s to 29 s (both of those: 196 k-points, spin-polarised, 7 steps) on 16 vCPUs (AMD EPYC), summing to 62 s.", "Our DFT code, r²SCAN single point with band energies (10 atoms, 256 k-points, bands at 115 k-points): 12 s on 16 vCPUs (AMD EPYC).", "Our DFT code, r²SCAN single point with density of states (10 atoms, 147 k-points, 1,176-point k-mesh for the density of states): 18 s on 16 vCPUs (AMD EPYC).", "Our DFT code, r²SCAN+SOC single point with density of states (10 atoms, 147 k-points, 1,176-point k-mesh for the density of states): 53 s on 16 vCPUs (AMD EPYC).", "Together these used 47 vCPU-minutes."]}}